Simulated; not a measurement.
{"formula": "Ti5CuSn3", "space_group": "P6_3/mcm", "property": "plasma frequency and Fermi velocity", "method": {"name": "r²SCAN", "program": "The DFT code and BoltzTraP2 26.3.1", "known_error": "In our tests on 28 metals, its plasma frequencies missed the measured ones by 13% in the median and were mostly too high, most of all in the magnets Fe and FeSn, at 1.7 and 2.6 times the measured."}, "notes": ["BoltzTraP2 interpolated the bands from 6800 irreducible k-points. The sums over the Fermi surface are at 300 K, without spin–orbit coupling. The plasma frequency is Drude's, unscreened. All electrons are taken to have one mean free path λ, which isn't calculated. Correlations that make electrons heavier are left out.", "These are the figures of the magnetic order that is given, and can change much with that order.", "The remaining notes are on the crystal's structure and ground state.", "r²SCAN can give a metal moments that are too large, or that the real one lacks, and can choose the wrong order."], "structure": {"cell": {"a": 8.164, "c": 5.563}, "sites": [["Ti", "4d", "1/3", "2/3", 0], ["Ti", "6g", 0.2671, 0, 0.25], ["Cu", "2b", 0, 0, 0], ["Sn", "6g", 0.6168, 0, 0.25]], "relaxed_in": "r²SCAN", "starting_structure": "a calculated one from the Materials Project"}, "values": {"plasma_frequency_eV": 2.43, "rms_fermi_velocity_1e5_m_per_s": 2.51, "resistivity_times_mean_free_path_1e-16_ohm_m2": 22.2, "lowest_plasma_frequency_eV": 1.86, "highest_plasma_frequency_eV": 3.29, "resistivity_times_mean_free_path_along_best_axis_1e-16_ohm_m2": 12.7, "resistivity_times_mean_free_path_along_worst_axis_1e-16_ohm_m2": 35.2, "spin_polarisation_of_current_percent": -4}, "ground_state": {"method": "r²SCAN", "program": "dft", "energy_above_hull_meV_per_atom": 0, "magnetic_order": "ferromagnetic"}, "notes_on_the_results": {"notes": ["The plasma frequency is 1.86 eV in the ab plane and 3.29 along c, with a root mean square of 2.43.", "The resistivity times λ is 35.2 × 10⁻¹⁶ Ω m² in the ab plane and 12.7 along c, with a harmonic mean of 22.2.", "The mean plasma frequency is 1.69 eV for the majority spin and 1.75 eV for the minority spin, which add in squares. In these sums the two spins have 0.30 and 0.34 states per eV and atom, with root-mean-square velocities of 2.55 and 2.48 × 10⁵ m/s. With one relaxation time, the current's spin polarisation is 4%, in favour of the minority spin."]}, "run_times": {"this_property": ["r²SCAN single point with band energies, 32 runs (18 atoms, 360 k-points, spin-polarised): from 38 s (bands at 35 k-points) to 2.1 min (bands at 486 k-points) on 16 vCPUs (AMD EPYC), summing to 49 min.", "BoltzTraP2, band interpolation and Boltzmann transport, 6 runs (18 atoms): from 4 s (19 bands, 35 irreducible k-points) to 67 s (20 bands, 2,448 irreducible k-points) on 4 vCPUs (AMD EPYC), summing to 1.7 min.", "BoltzTraP2, band interpolation and Boltzmann transport (18 atoms, 20 bands, 6,800 irreducible k-points): 5.8 min on 32 vCPUs (AMD EPYC).", "Together these used 16 vCPU-hours."]}}